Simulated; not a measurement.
{"formula": "RuPSe", "space_group": "P2_1/c", "property": "point defect", "of": {"defect": "P vacancy"}, "method": {"name": "HSE06 supercell at one k-point, with the atoms held where r²SCAN left them after a search in PBEsol, and corrected for its size", "program": "VASP 6.6.1, with our DFT code for the band gap and the permittivities, and pydefect 0.10.1 for the correction"}, "notes": ["Charges from +3 to −3 were calculated, in a supercell of 72 atoms whose images lie 11.2 Å apart. There, at one mean-value k-point, away from Γ, VASP relaxed 21 defect structures with PBEsol, and then, with r²SCAN, the best at each charge that the defect held. A relaxation stops, often at its first step in the second functional, once it is predicted to gain under 4 meV more in the first or 8 meV in the second, and that gain is counted. One that runs out of steps may have up to 50 meV left. The size correction (after Kumagai and Oba) uses a static permittivity of 26 to 27 by axis."], "caution": "Some of these results are doubtful; see the notes after them.", "values": {"host_band_gap_eV": 0.82, "stable_charges": [0, -1, -2], "further_charges_may_be_stable": true, "transition_levels": [{"charges": "0/-1", "above_valence_band_eV": 0.43, "below_conduction_band_eV": 0.39}, {"charges": "-1/-2", "above_valence_band_eV": 0.74, "below_conduction_band_eV": 0.08}]}, "structure": {"cell": {"a": 5.937, "b": 5.948, "c": 6.016, "beta": 112.01}, "sites": [["Ru", "4e", 0.2355, 0.0098, 0.2102], ["P", "4e", 0.3553, 0.1282, 0.6203], ["Se", "4e", 0.1657, 0.6234, 0.308]], "relaxed_in": "r²SCAN", "starting_structure": "a calculated one from the Materials Project"}, "ground_state": {"method": "r²SCAN", "program": "our DFT code", "energy_above_hull_meV_per_atom": 157, "magnetic_order": "none"}, "notes_on_the_results": {"notes": ["VASP then ran HSE06 on five of the defect's structures and on the perfect cell, with the atoms held. Those are the states that were stable in r²SCAN or might become so, and the hybrid hasn't tested any other charge. The valence-band top is the perfect cell's highest level, moved by r²SCAN's step from its k-point to the true top, and the gap of 0.8 eV is HSE06's by our DFT code.", "A charge of +1 isn't counted, since its last carriers may belong to the host, and stay near the defect only in so small a cell. But it may be a real state of the defect.", "As the Fermi level rises through the gap, the defect's charge seems to go from +1 to 0, then −1, then −2. (+1/0) isn't settled, and came out 0.13 eV above the valence-band top and 0.69 eV below the conduction-band bottom. (0/−1) lies 0.43 eV above the valence-band top and 0.39 eV below the conduction-band bottom. (−1/−2) lies 0.74 eV above the valence-band top and 0.08 eV below the conduction-band bottom.", "Counting from the valence-band top, the study from r²SCAN's energies, in the same gap, has (0/−1) at 0.06 eV.", "At a charge of +1, its 3 nearest Ru (at first 2.40 Å away) move about 0.05 Å outwards, and its nearest Se (at first 2.40 Å away) moves about 0.25 Å inwards. At a charge of 0, with one unpaired electron and 50% of the atoms' spin on two Ru, its 3 nearest Ru (at first 2.40 Å away) move about 0.05 Å outwards, and its nearest Se (at first 2.40 Å away) moves about 0.2 Å inwards. At a charge of −1, its 3 nearest Ru (at first 2.40 Å away) move about 0.05 Å outwards, and its nearest Se (at first 2.40 Å away) moves about 0.2 Å inwards. At a charge of −2, with one unpaired electron and 56% of the atoms' spin on two Ru, its 3 nearest Ru (at first 2.40 Å away) move about 0.05 Å outwards, and its nearest Se (at first 2.40 Å away) moves about 0.2 Å inwards.", "This method has missed carriers that trap themselves on low-spin Co in its oxides, so it may miss one on Ru here, and a level near a band edge may in truth be deeper. That near the conduction-band bottom, and at so high a charge, (−1/−2) may not lie in the gap at all, given the error of the correction for the cell's size.", "The remaining notes are on the crystal's structure and ground state.", "The crystal lies 157 meV per atom above another structure of this formula, one from our own calculations in space group P2_1/c too but with its atoms arranged differently.", "In r²SCAN, a gap as narrow as this crystal's is often half the real one, or less."], "on_the_method": {"known_error": "This sort of defect wasn't checked systematically, but donors' levels deeper than 0.1 eV were 0.3 eV from measured ones on average, and anion vacancies' 0.5 eV."}}, "run_times": {"this_property": ["Our DFT code, r²SCAN single point (12 atoms, 48 k-points): 6 s on 4 vCPUs (Intel Xeon 6975P-C).", "Our DFT code, HSE06 single point with band energies (12 atoms, 80 k-points, bands at 3 k-points): 2.1 min on 16 vCPUs (AMD EPYC).", "Our DFT code, HSE06 single point (12 atoms, 80 k-points): 64 s on 16 vCPUs (AMD EPYC).", "Our DFT code, r²SCAN single point with band energies (12 atoms, 96 k-points, bands at 4 k-points): 13 s on 4 vCPUs (AMD EPYC).", "Our DFT code, r²SCAN DFPT Γ-point phonons, permittivity and Born charges with their ground state (12 atoms, 120 k-points, further k-points of its own for the field's response): 1.9 min on 16 vCPUs (AMD EPYC).", "pydefect, finite-size charge corrections, 29 runs: 2 to 3 s each on 4 vCPUs, summing to 63 s.", "Its runs, timed or not, include those on the perfect crystal, and the semilocal search for the defect's structures."]}}